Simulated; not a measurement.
{"formula": "Ca2AgZn4Ge3", "space_group": "P-4m2", "property": "relaxed structure and formation energy", "method": {"name": "r²SCAN", "program": "dft", "known_error": "On alloys and other crystals with few anions or none in our tests, it missed measured formation enthalpies by 0.05 eV per atom and volumes by 1.5% on average. Its competing phases and elements may have used any of our builds. Put on one zero, their energies agreed within 0.13 meV per atom in nine of ten, but about one magnetic run in fifty ended in another state."}, "notes": ["A learned potential took the relaxation's first steps, and DFT finished it. No distortion of lower symmetry was looked for, except any that an order of spins or orbitals brings, so the crystal may be unstable against one.", "The hull is built from a list of measured and predicted phases of these elements, in the same method. Most of those were relaxed by a learned potential and then loosely by DFT, which in a few left the potential's cell as it was.", "In our tests the cohesive energies of 22 transition metals missed by 0.4 eV per atom on average, and a compound carries its elements' errors in proportion.", "The states at the Fermi level are averaged over about 0.1 eV.", "A label such as Zn1 counts that element's sites, in the structure's order.", "The formation energy is relative to fcc Ca, fcc Ag, hcp Zn and diamond Ge.", "Our list of phases has no other structure of this formula, so none was compared."], "structure": {"cell": {"a": 4.182, "c": 10.87}, "sites": [["Ca", "2g", 0, 0.5, 0.2546], ["Ag", "1a", 0, 0, 0], ["Zn", "1c", 0.5, 0.5, 0.5], ["Zn", "1d", 0, 0, 0.5], ["Zn", "2g", 0, 0.5, 0.8607], ["Ge", "1b", 0.5, 0.5, 0], ["Ge", "2g", 0, 0.5, 0.6369]], "relaxed_in": "r²SCAN", "before_relaxation": {"source": "a calculated one from the Alexandria database", "space_group": "P-4m2", "cell": {"a": 4.215, "c": 11.064}, "sites": [["Ca", "2g", 0, 0.5, 0.2537], ["Ag", "1a", 0, 0, 0], ["Zn", "1c", 0.5, 0.5, 0.5], ["Zn", "1d", 0, 0, 0.5], ["Zn", "2g", 0, 0.5, 0.8597], ["Ge", "1b", 0.5, 0.5, 0], ["Ge", "2g", 0, 0.5, 0.6375]]}}, "values": {"formation_energy_eV_per_atom": -0.369, "energy_above_hull_meV_per_atom": 24, "cohesive_energy_eV_per_atom": 2.83, "band_gap_eV": 0.0, "states_at_fermi_level_per_eV_per_atom": 0.25, "unenhanced_sommerfeld_coefficient_mJ_per_K2_per_mol_of_atoms": 0.59, "density_g_per_cm3": 5.83, "volume_Å3_per_atom": 19.01, "magnetic_order": "none", "dimensions_of_bonding": 3, "is_polar": false, "nearest_neighbours_Å": {"Zn–Ge": 2.43, "Ag–Zn": 2.58, "Ca–Ge": 3.18}, "neighbours": {"Ca": "6 Ge (4 at 3.18 and 2 at 3.47 Å), 8 Zn (4 at 3.21 and 4 at 3.39 Å) and 2 Ag at 3.47 Å [1 more Ge at 4.16 Å]", "Ag": "4 Zn at 2.58 Å, 4 Ge at 2.96 Å and 4 Ca at 3.47 Å [distorted cuboctahedron]", "Zn1 and Zn2": "4 Ge at 2.57 Å, 4 Zn at 2.96 Å and 4 Ca at 3.39 Å", "Zn3": "3 Ge (1 at 2.43 and 2 at 2.58 Å), 2 Ag at 2.58 Å and 4 Ca at 3.21 Å", "Ge1": "4 Zn at 2.58 Å, 4 Ag at 2.96 Å and 4 Ca at 3.47 Å [distorted cuboctahedron]", "Ge2": "5 Zn (1 at 2.43 and 4 at 2.57 Å) and 4 Ca at 3.18 Å"}, "lowest_mixture_of_other_formulas": [{"formula": "Ca2Zn6Ge3", "space_group": "P-62m", "share_of_atoms": 0.412, "formation_energy_eV_per_atom": -0.373, "structure_is_from": "OQMD"}, {"formula": "CaZnGe", "space_group": "P6_3/mmc", "share_of_atoms": 0.375, "formation_energy_eV_per_atom": -0.624, "structure_is_from": "the Materials Project"}, {"formula": "Ag2Zn", "space_group": "P-62m", "share_of_atoms": 0.15, "formation_energy_eV_per_atom": -0.038, "structure_is_from": "Alexandria"}, {"formula": "Ge", "share_of_atoms": 0.062}], "energy_above_that_mixture_meV_per_atom": 24}, "notes_on_the_results": {"notes": ["No lower state came from starting with parallel spins."]}, "run_times": {"relaxation_and_ground_state": ["The learned potential PET-MAD, first guess at the structure, which DFT may not use (10 atoms): 16 s on 4 vCPUs (AMD EPYC).", "r²SCAN single point, 5 runs (10 atoms): from 12 s (196 k-points, light settings) to 21 s (432 k-points) on 4 vCPUs (AMD EPYC), summing to 87 s.", "r²SCAN relaxation (10 atoms, 196 k-points, 5 steps): 24 s on 4 vCPUs (AMD EPYC).", "r²SCAN single point with band energies (10 atoms, 256 k-points, bands at 115 k-points): 12 s on 16 vCPUs (AMD EPYC).", "Together these used 12 vCPU-minutes."]}}